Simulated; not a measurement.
{"film": "amorphous In–Zn oxide (In:Zn = 1:2)", "defect": "one added H", "method": "Plane-wave PAW DFT in VASP 6.6.1, with the potentials In_d, Ga_d_GW, Zn, O and H, at 450 eV, in a periodic amorphous cell of about 72 metal atoms, made self-consistent at the one k-point (¼, ¼, ¼). Each run begins with a rough one in PBEsol, which in a charged cell gives a BRMIX warning, as it starts from neutral atoms. Every run is a single point at a structure that r²SCAN relaxed in our DFT code, in a cell that a learned potential had quenched. A defect's structure is a minimum from a search about one site. It needn't be the lowest there, nor its charge the stable one. The cell has one defect for about 100 O, and a uniform background cancels any charge. Its O are matched to the perfect film's by the least movement, which also names any vacant site, and a distance from the defect is from the nearest of that site and its H. r²SCAN and LAK are meta-GGAs, and HSE06 is a screened hybrid. A shift is a core electron's binding energy, as XPS sees it, less its element's mean in the perfect cell. An initial-state shift has no hole, and is that of the depth of r²SCAN's 1s level, for the metals too. A shift with the hole comes from the cost in total energy of taking an electron from one atom's O 1s, In 3d, Ga 2p or Zn 2p shell and out of the cell, while the valence electrons relax, without spin, and the atoms and the other core electrons are held. That cost less the 1s level's depth is set against its mean over eight O, or two atoms of that metal, drawn at random from the perfect cell, and the difference is added to the initial-state shift. A defect's cell is aligned with the perfect one on the levels of the half of the atoms that lie furthest from the defect. The atoms described are any hydroxyl's O, the nearest metal to any H on metal and, where electrons are trapped, the nearby metal or pair of metals whose spheres gain most s electrons in r²SCAN. Beside an H, those must also match the metals that hold the electrons in our DFT code. If that leaves no O or no metal, the most changed one is added, which is that within 4 Å whose 1s level the defect moves most, up or down. In, Ga and Zn count as bonded to O within 2.65, 2.35 and 2.5 Å, and to H within 2.45, 2.2 and 2.25, and H to O within 1.3.", "film's_making": "The film is modelled by 7 cubic, periodic and stoichiometric cells of 156 atoms, with no surface and no hydrogen of their own. A learned potential cooled each from a melt, at 10 K/ps from 1,900 to 700 K, at no pressure. 1 more of this film's cells was dropped for beginning to crystallise. r²SCAN relaxed the cells to zero pressure, though a cube keeps a shear stress of about 1 GPa, and aged them: it put a vacancy (neutral, and +2) or a proton at each O, or a hydride beside each metal atom, relaxed, undid that and relaxed again, and kept any form that was over 0.04 eV lower with no O–O or metal–metal bond. A wider search can still find lower ones. A sputtered or ALD film isn't made so, and its structure may differ.", "known_errors": "An initial-state shift can have the wrong sign beside a defect: in our first 450 or so defects, r²SCAN's hole added 0.4 to 1.0 eV at a hydroxyl, and took 0.3 to 1.0 eV from a metal with trapped electrons, 0.2 ± 0.1 from a hydride's metal and 0.1 ± 0.2 from an O beside a vacancy. Beside a charged defect that was alone, with no free carriers, the shifts would be roughly 0.2 eV higher for each positive charge and lower for each negative one, which can be 100% of them, and that isn't added. The few drawn atoms leave the zero of the shifts with a hole unsure by about 0.04 eV, or 8% of a shift of 0.5 eV. In five defects' cells, a cutoff of 600 eV or four k-points moved r²SCAN's shifts by at most 0.01 eV, or 2% of their mean size. Between gases, such shifts were within about 5% of those of PySCF with all electrons, though each metal had only two or three gases. No larger cell was tried, and no second code has repeated a film.", "lab_check": "Against hydroxyls' measured O 1s shifts in eight crystalline hydroxides and oxyhydroxides, r²SCAN's were 14% (0.16 eV) off on average, mostly too small, which passes our bar of 25%. LAK's and HSE06's were 12% off. In amorphous InGaZnO₄, ZnGa₂O₄ and ZnAl₂O₄, seven separations of O 1s from a metal's line, less the same in that metal's own oxide, were 92% (0.23 eV) off in r²SCAN, which misses that bar, though the sources themselves scatter by 0.1 to 0.3 eV. The shifts of metal–metal bonds in GaSe and InSe had the right sign and were 33% too small, but are too few for a test. No shift at a vacancy or a hydride was checked.", "series": "XPS shifts: added H atoms in amorphous In–Zn oxide (In:Zn = 1:2)", "cell": {"name": "cell 3, site 136", "atoms_with_no_defect": "In24 Zn48 O84", "side_Å": 12.44, "film's_density_g/cm³": 6.17}, "charge": "−1", "hydrogen_is": "H on metal", "atoms_within_4_Å_of_the_defect_or_described_below,_by_their_numbers_in_this_cell,_xyz_in_Å": "H 156: 0.00 0.00 0.00; Zn 53: 0.23 0.35 1.77; In 20: 0.96 -0.50 -1.63; O 147: 1.19 -1.40 1.85; O 93: 2.61 0.49 -0.51; O 136: 0.69 1.59 -2.17; Zn 29: -2.72 0.31 0.50; O 118: -1.71 0.99 2.01; O 86: -2.29 -1.56 0.56; O 141: -1.02 -1.00 -2.50; O 83: 1.43 2.00 1.65; Zn 37: 0.47 -2.84 0.74; In 16: 1.57 2.50 -0.43; O 119: 1.84 -2.29 -0.61; O 81: -2.58 1.28 -1.18; Zn 25: -1.86 -2.27 -1.26; O 152: -0.55 3.18 -0.20; Zn 67: -1.17 2.41 -1.86; In 21: 3.06 -1.16 0.78; Zn 62: -1.69 2.81 1.32; Zn 27: -2.53 0.20 -2.82; O 132: 0.14 0.00 3.81; O 106: -0.82 -3.74 -0.40", "about_this_form": ["This form came from a search for H on metal, which usually isn't the lowest at this charge: in r²SCAN a hydroxyl beside a metal–metal bond is often lower."], "atoms": [{"line": "O 1s of atom 147", "is": "the most changed O within 4 Å", "neighbours_(and_how_many_O_each_metal_has)": "Zn at 1.96 Å (4 O), Zn at 1.99 Å (4 O), In at 2.17 Å (6 O), In at 2.21 Å (5 O)", "from_the_defect_Å": 2.61, "in_the_perfect_film": "Zn at 1.93 Å (4 O), Zn at 1.96 Å (4 O), In at 2.17 Å (6 O), In at 2.35 Å (6 O)", "moved_from_there_Å": 0.22, "initial-state_shift_in_r²SCAN_eV": -0.53, "of_which_the_change_from_the_perfect_film_eV": -0.36, "shift_with_the_hole_eV": {"r²SCAN": -0.55, "LAK": -0.58, "HSE06": -0.58}}, {"line": "Zn 2p of atom 53", "is": "the nearest metal to an H on metal", "neighbours": "O at 1.99, 2.05, 2.06 and 2.07 Å; H at 1.82 Å; nearest metal Zn at 2.89 Å", "from_the_defect_Å": 1.82, "in_the_perfect_film": "O at 1.93, 1.96, 1.97 and 2.00 Å; nearest metal Zn at 2.80 Å", "moved_from_there_Å": 0.34, "initial-state_shift_in_r²SCAN_eV": -0.12, "of_which_the_change_from_the_perfect_film_eV": -0.1, "shift_with_the_hole_eV": {"r²SCAN": -0.28, "LAK": -0.32, "HSE06": -0.29}}], "other_atoms_within_4_Å": {"columns": "the atom (and its neighbours), its distance from the defect in Å, its initial-state shift in r²SCAN, and the change in that from the perfect film, in eV", "rows": ["In 20 (5 O and 1 H, was 5 O) 1.96 -0.12 -0.37", "O 93 (In4) 2.70 -0.43 -0.34", "O 136 (In2Zn2) 2.78 -0.19 -0.18", "Zn 29 (4 O) 2.78 -0.36 -0.11", "O 118 (Zn4) 2.82 -0.11 -0.23", "O 86 (Zn4) 2.82 0.20 -0.09", "O 141 (In2Zn2) 2.88 0.00 -0.22", "O 83 (In2Zn2) 2.96 0.39 -0.21", "Zn 37 (4 O) 2.97 0.34 -0.09", "In 16 (6 O) 2.98 0.15 -0.06", "O 119 (In2Zn2) 3.00 -0.26 -0.23", "O 81 (Zn4) 3.11 -0.20 -0.02", "Zn 25 (4 O) 3.19 -0.03 -0.01", "O 152 (InZn3) 3.24 -0.11 -0.07", "Zn 67 (4 O) 3.26 -0.05 -0.05", "In 21 (6 O) 3.37 -0.26 -0.13", "Zn 62 (4 O) 3.53 0.11 -0.05", "Zn 27 (4 O) 3.79 -0.04 -0.12", "O 132 (InZn3) 3.82 -0.63 -0.16", "O 106 (Zn4) 3.85 0.21 0.03"]}, "initial-state_shifts_in_r²SCAN_of_the_cell's_84_O": {"mean_change_from_the_perfect_film_of_the_12_within_4_Å_eV": -0.17, "greatest_eV": {"here": 0.63, "at_the_same_sites_in_the_perfect_film": 0.63}, "number_over_+0.8_eV": {"here": 0, "at_the_same_sites_in_the_perfect_film": 0}}, "rough_addition_to_the_shifts_beside_the_defect_if_it_were_alone,_with_no_background_or_free_carriers,_as_a_point_charge_in_the_film's_calculated_static_permittivity_eV": -0.19, "mean_seconds_for_one_hole_on_16_vCPUs,_with_the_last_two_starting_from_r²SCAN's_orbitals": {"the start in PBEsol": 158, "r²SCAN": 346, "LAK": 328, "HSE06": 1717}, "run_times": ["r²SCAN ground state, with core levels and field gradients, in VASP, 2 runs (156 to 157 atoms): 474 to 632 s each on 16 vCPUs (AMD EPYC, Intel Xeon).", "single points with a core hole in r²SCAN, then LAK, then HSE06, in VASP, 2 runs (157 atoms): 2,239 to 2,862 s each on 16 vCPUs (AMD EPYC, Intel Xeon).", "LAK ground state, with core levels and field gradients, in VASP (157 atoms): 527 s on 16 vCPUs (AMD EPYC).", "HSE06 ground state, with core levels and field gradients, in VASP (157 atoms): 2,650 s on 16 vCPUs (Intel Xeon)."]}